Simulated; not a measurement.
{"formula": "Cu2Mg7O9", "space_group": "P-1", "property": "relaxed structure and formation energy", "method": {"name": "r²SCAN", "program": "dft", "known_error": "On oxides and halides in our tests, it missed measured formation enthalpies by 0.07 eV per atom and volumes by 1% on average. Its competing phases and elements may have used one too. Put on one zero, their energies agreed within 0.13 meV per atom in nine of ten, but about one magnetic run in fifty ended in another state."}, "notes": ["A learned potential took the relaxation's first steps, and DFT finished it. No distortion of lower symmetry was looked for, except any that an order of spins or orbitals brings, so the crystal may be unstable against one.", "The hull is built from a list of measured and predicted phases of these elements, in the same method. Most of those were relaxed by a learned potential and then loosely by DFT, which in a few left the potential's cell as it was.", "In our tests the cohesive energies of 22 transition metals missed by 0.4 eV per atom on average, and a compound carries its elements' errors in proportion.", "A label such as Mg1 counts that element's sites, in the structure's order.", "The formation energy is relative to fcc Cu, hcp Mg and O₂ molecules.", "r²SCAN can choose the wrong magnetic order, or give one to a crystal that really has none."], "caution": "Some of these results are doubtful; see the notes after them.", "structure": {"cell": {"a": 3.015, "b": 7.309, "c": 7.769, "alpha": 90.78, "beta": 98.83, "gamma": 93.35}, "sites": [["Cu", "2i", 0.1089, 0.6661, 0.2222], ["Mg", "1a", 0, 0, 0], ["Mg", "2i", 0.2341, 0.3334, 0.4474], ["Mg", "2i", 0.337, 0.0022, 0.6701], ["Mg", "2i", 0.4321, 0.6674, 0.8875], ["O", "1c", 0, 0.5, 0], ["O", "2i", 0.122, 0.1654, 0.2243], ["O", "2i", 0.2166, 0.8338, 0.442], ["O", "2i", 0.2824, 0.5081, 0.6632], ["O", "2i", 0.4987, 0.838, 0.1052]], "relaxed_in": "r²SCAN", "before_relaxation": {"source": "a calculated one from the Alexandria database", "space_group": "C2/m", "cell": {"a": 15.647, "b": 3.013, "c": 7.364, "beta": 90.15}, "sites": [["Cu", "4i", 0.1111, 0, 0.3344], ["Mg", "2a", 0, 0, 0], ["Mg", "4i", 0.2239, 0, 0.6695], ["Mg", "4i", 0.3342, 0, 0.9969], ["Mg", "4i", 0.4443, 0, 0.3344], ["O", "2c", 0, 0, 0.5], ["O", "4i", 0.1107, 0, 0.8339], ["O", "4i", 0.224, 0, 0.1637], ["O", "4i", 0.3322, 0, 0.4962], ["O", "4i", 0.446, 0, 0.8357]]}}, "values": {"formation_energy_eV_per_atom": -2.437, "energy_above_hull_meV_per_atom": 47, "cohesive_energy_eV_per_atom": 4.96, "band_gap_eV": 1.1, "gap_is_direct": false, "least_direct_gap_eV": 1.16, "density_g_per_cm3": 4.34, "volume_Å3_per_atom": 9.38, "magnetic_order": "antiferromagnetic", "kind_of_order_is_decided_in_this_method": true, "net_moment_μB_per_formula_unit": 0.0, "dimensions_of_bonding": 3, "is_polar": false, "nearest_neighbours_Å": {"Cu–O": 1.99, "Mg–O": 2.04}, "neighbours": {"Cu": "6 O (4 at 1.99 to 2.07 and 2 at 2.36 Å) [CuO₆ octahedron, uneven bonds]", "Mg1, Mg2, Mg3 and Mg4": "6 O at 2.04 to 2.24 Å [MgO₆ octahedron, angles 86 to 95°]", "O1": "4 Mg (2 at 2.04 and 2 at 2.24 Å) and 2 Cu at 2.07 Å", "O2": "6 Mg at 2.06 to 2.20 Å", "O3": "5 Mg at 2.05 to 2.19 Å and 1 Cu at 2.06 Å", "O4 and O5": "2 Cu (1 at 1.99 to 2.00 and 1 at 2.36 Å) and 4 Mg at 2.05 to 2.13 Å"}, "shortest_distances_of_other_pairs_Å": {"Mg–Mg": 2.87, "Cu–Mg": 2.89, "Cu–Cu": 3.01}, "lowest_mixture_of_other_formulas": [{"formula": "MgO", "space_group": "Fm-3m", "share_of_atoms": 0.778, "formation_energy_eV_per_atom": -2.973, "structure_is_from": "the Materials Project"}, {"formula": "CuO", "space_group": "C2/c", "share_of_atoms": 0.222, "formation_energy_eV_per_atom": -0.771, "structure_is_from": "the Materials Project"}], "energy_above_that_mixture_meV_per_atom": 47}, "notes_on_the_results": {"notes": ["The crystal's relaxation began in space group C2/m with 18 atoms in the primitive cell, and didn't keep that symmetry.", "Through its 6 O, Cu shares edges with 2 Cu and 10 Mg, and corners with 1 Cu (Cu–O–Cu 180°) and 5 Mg. Through its 6 O, each Mg shares edges with 2 to 4 Cu and 8 to 10 Mg, and corners with 0 to 4 Cu and 2 to 6 Mg (Mg–O–Mg 171 to 180°).", "No other structure of this formula was found to lie lower.", "Against the structure on which the magnetic orders were first compared, the lowest one's relaxation strains the crystal by up to 4.7% and shifts atoms by up to 0.16 Å.", "The band gap is indirect, from a point near k = (0.48, 0.17, −0.04) to a point near k = (0.19, 0.45, −0.28). The least direct gap lies at a point near k = (0.44, 0.16, −0.05). Here k is in the reciprocal axes of the conventional cell.", "Without a U, the gap in r²SCAN of a compound with moments on an open d shell can be several times too narrow."]}, "run_times": {"relaxation_and_ground_state": ["The learned potential PET-MAD, first guess at the structure, which DFT may not use (18 atoms): 12 s on 4 vCPUs (AMD EPYC).", "r²SCAN single point, 2 runs (18 atoms): 10 s (150 k-points, light settings) and 15 s (80 k-points, spin-polarised) on 4 vCPUs (AMD EPYC).", "r²SCAN single point, 28 runs (spin-polarised): from 6 s (18 atoms, 192 k-points, light settings) to 91 s (72 atoms, 60 k-points, light settings) on 16 vCPUs, summing to 14 min.", "r²SCAN relaxation, 5 runs (spin-polarised): from 18 s (18 atoms, 240 k-points, 5 steps) to 5.2 min (72 atoms, 60 k-points, 11 steps) on 16 vCPUs (AMD EPYC), summing to 7.3 min.", "r²SCAN single point with band energies, 3 runs (18 atoms, 240 k-points, spin-polarised): from 28 s (bands at 30 k-points) to 42 s (bands at 201 k-points) on 16 vCPUs (AMD EPYC), summing to 1.8 min.", "Together these used 6.2 vCPU-hours."]}}